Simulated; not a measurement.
{"formula": "C13H15NO4", "space_group": "P-1", "property": "effective masses", "method": {"name": "r²SCAN+rVV10 without spin–orbit coupling or phonons, as the bare bands' conductivity masses, averaged over each edge's carriers at 300 K", "program": "The DFT code and BoltzTraP2 26.3.1"}, "notes": ["A carrier's mass is the harmonic mean over directions.", "The distance to the next band is the least at one k-point, among the states within 0.1 eV of the edge.", "A density-of-states mass gives the effective density of states at 300 K, and can lie under the conductivity mass where a band isn't parabolic.", "Values are capped at 50 mₑ. A heavier mass is only rough, and the interpolation's noise can make it far too light.", "Coordinates of k are in the reciprocal axes of the conventional cell.", "The remaining notes are on the crystal's structure and ground state.", "In a crystal of molecules, the gap in r²SCAN+rVV10 was typically 35 to 45% narrower than by G₀W₀ in our tests."], "values": {"electron_mass_mₑ": 14, "electron_masses_by_direction_mₑ": {"at 21° from [011]": 7.7, "at 15° from [11−1]": 23, "at 16° from [101]": 26}, "electron_density_of_states_mass_mₑ": 9.6, "effective_density_of_conduction_states_at_300_K_per_cm3": 7.5e+20, "conduction_bottom_at": "Γ", "distance_to_the_next_conduction_band_eV": 0.01, "hole_mass_mₑ": 4.7, "hole_masses_by_direction_mₑ": {"at 2° from a": 1.8, "at 3° from the normal to the ac plane": 13, "normal to the ab plane": "over 50"}, "hole_density_of_states_mass_mₑ": 5.4, "effective_density_of_valence_states_at_300_K_per_cm3": 3.2e+20, "valence_top_at": "zone-boundary point k = (0.5, −0.5, 0)", "distance_to_the_next_valence_band_eV": 0.29}, "structure": {"cell": {"a": 7.211, "b": 8.069, "c": 10.235, "alpha": 91.41, "beta": 101.76, "gamma": 95.85}, "sites": [["C", "2i", 0.0662, 0.2772, 0.3645], ["C", "2i", 0.1718, 0.1089, 0.739], ["C", "2i", 0.19, 0.456, 0.1612], ["C", "2i", 0.1894, 0.5308, 0.2853], ["C", "2i", 0.2152, 0.2653, 0.7872], ["C", "2i", 0.2406, 0.7028, 0.3091], ["C", "2i", 0.2452, 0.5542, 0.0625], ["C", "2i", 0.2523, 0.479, 0.933], ["C", "2i", 0.2863, 0.423, 0.7289], ["C", "2i", 0.2918, 0.8002, 0.2079], ["C", "2i", 0.2957, 0.7256, 0.0846], ["C", "2i", 0.3953, 0.0643, 0.1398], ["C", "2i", 0.4072, 0.7739, 0.5266], ["H", "2i", 0.0232, 0.2387, 0.456], ["H", "2i", 0.059, 0.7342, 0.7173], ["H", "2i", 0.1163, 0.0131, 0.7973], ["H", "2i", 0.1471, 0.3245, 0.1401], ["H", "2i", 0.1727, 0.2001, 0.3411], ["H", "2i", 0.1859, 0.0761, 0.6386], ["H", "2i", 0.1878, 0.4541, 0.6387], ["H", "2i", 0.2831, 0.0597, 0.0497], ["H", "2i", 0.3372, 0.7961, 0.005], ["H", "2i", 0.3813, 0.8262, 0.6193], ["H", "2i", 0.4246, 0.4144, 0.7021], ["H", "2i", 0.4276, 0.1918, 0.1811], ["H", "2i", 0.4434, 0.6461, 0.5407], ["H", "2i", 0.4758, 0.1493, 0.5034], ["H", "2i", 0.4758, 0.9784, 0.884], ["O", "2i", 0.1421, 0.4483, 0.3894], ["O", "2i", 0.1968, 0.3101, 0.9152], ["O", "2i", 0.2343, 0.7764, 0.4291], ["O", "2i", 0.335, 0.9651, 0.2398], ["N", "2i", 0.3041, 0.5518, 0.835]], "relaxed_in": "r²SCAN+rVV10", "starting_structure": "a measured one from the Crystallography Open Database"}, "ground_state": {"method": "r²SCAN+rVV10", "program": "dft", "energy_above_hull_meV_per_atom": 271, "magnetic_order": "none"}, "notes_on_the_results": {"notes": ["Holes, whose edge lies at the zone-boundary point k = (0.5, −0.5, 0): 1.79 mₑ at 2° from a, 13.0 at 3° from the normal to the ac plane and 160 normal to the ab plane, with a harmonic mean of 4.68. Their density-of-states mass, with all bands and valleys, is 5.45 mₑ. At the edge's own wavevector, the next band lies 0.36 eV lower. Among the states within 0.1 eV of the edge, that vertical distance falls to about 0.29 eV.", "The remaining notes are on the crystal's structure and ground state.", "Its volume ends 6% smaller than in the measured structure from which it began. The calculation leaves out thermal and zero-point expansion."], "on_the_method": {"known_error": "We have no test on crystals of molecules or on bands as narrow as its electrons' and holes', whose masses depend strongly on the functional, and whose real carriers often hop as small polarons."}}, "run_times": {"this_property": ["r²SCAN+rVV10 single point with band energies, 4 runs (66 atoms, 18 k-points): from 17 s (bands at 50 k-points) to 98 s (bands at 320 k-points) on 16 vCPUs, summing to 3.1 min.", "BoltzTraP2, band interpolation and Boltzmann transport (66 atoms, 5 bands, 309 irreducible k-points): 2 s on 4 vCPUs (AMD EPYC).", "Together these used 51 vCPU-minutes."]}}